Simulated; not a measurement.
{"formula": "Tl3Ho2PuS6", "space_group": "C2/m", "property": "band gap", "method": {"name": "HSE06, without phonons or spin–orbit coupling", "program": "our DFT code", "known_error": "We have no test on such magnets, and in our tests on four magnetic dioxides of actinides HSE06 missed the measured gap by 0.3 eV on average."}, "notes": ["Whether the gap is direct is judged in the zone of the magnetic cell, which is twice as large as the crystal's primitive cell and folds its bands.", "Real 4f levels can lie within the gap, and absorb light below it.", "Spin–orbit coupling, which is left out, splits a partly filled f shell, and may change this gap markedly.", "The remaining notes are on the crystal's structure and ground state.", "Ho is calculated as trivalent, with its 4f electrons held in the core, so their moment and levels are left out. Its PAW file is pslibrary's, regenerated with an added f projector that was set by agreement with VASP.", "A partly filled 5f shell has several states in r²SCAN, and a calculation can end in one that is up to 0.1 eV per atom above the lowest, with another gap and another ranking of the magnetic orders.", "r²SCAN puts the filled 5f levels of plutonium too high and the empty ones too low, so the real gap may be much wider than r²SCAN's.", "The ground state's values with spin–orbit coupling are our DFT code's without it, plus the changes that VASP finds in r²SCAN, since our DFT code can't add it with our PAW files that hold 4f electrons in the core.", "r²SCAN+rVV10 can choose the wrong magnetic order, or give one to a crystal that really has none."], "caution": "The crystal's structure or ground state is in some doubt; see the notes after the results.", "structure": {"cell": {"a": 6.933, "b": 12.062, "c": 7.784, "beta": 107.4}, "sites": [["Tl", "2a", 0, 0, 0], ["Tl", "4g", 0, 0.3347, 0], ["Ho", "4h", 0, 0.1668, 0.5], ["Pu", "2d", 0, 0.5, 0.5], ["S", "4i", 0.2264, 0, 0.6991], ["S", "8j", 0.2366, 0.3297, 0.7002]], "relaxed_in": "r²SCAN+rVV10", "starting_structure": "a calculated one from the Alexandria database"}, "values": {"band_gap_eV": 2.23, "gap_type": "indirect", "least_direct_gap_eV": 2.55, "band_gap_with_spin_orbit_eV": null}, "ground_state": {"method": "r²SCAN+rVV10", "program": "our DFT code", "energy_above_hull_meV_per_atom": 1, "band_gap_eV": 1.0, "band_gap_with_spin_orbit_eV": 0.88, "magnetic_order_without_4f_moments": "antiferromagnetic"}, "notes_on_the_results": {"notes": ["HSE06 with spin–orbit coupling isn't set up here for magnets. The change that the coupling makes in VASP's r²SCAN would leave a gap of 2.11 eV, but what it does to this partly filled shell there needn't hold in HSE06.", "The remaining notes are on the crystal's structure and ground state.", "The ground state's moments on plutonium are the spins alone, without the orbital moments that spin–orbit coupling brings. The real moments on plutonium, and their order, may be quite different, or they may vanish.", "The ground state's band edges weren't searched for again with spin–orbit coupling, so its gap with that may be too wide."]}, "run_times": {"this_property": ["Our DFT code, HSE06 single point with band energies (24 atoms, 12 k-points, bands at 6 k-points, spin-polarised): 41 min on 16 vCPUs (Intel Xeon).", "Our DFT code, HSE06 single point with band energies (24 atoms, 12 k-points, bands at 6 k-points, spin-polarised): 51 min on 32 vCPUs (AMD EPYC).", "Our DFT code, PBEsol+U single point, 2 runs (24 atoms, 9 k-points, spin-polarised): 15 to 25 s each on 4 vCPUs (AMD EPYC).", "Our DFT code, PBEsol+U search for the lowest filling of the orbitals (24 atoms, 9 k-points, spin-polarised, light settings): 2.4 min on 4 vCPUs (AMD EPYC).", "Together these used 38 vCPU-hours."]}}